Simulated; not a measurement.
{"material": "amorphous Ti₀.₆Y₀.₄O₁.₈ on GaN", "family": "amorphous insulators on GaN and silicon carbide", "design": {"channel": "GaN", "host": "Ti", "guest": "Y", "share": 0.4, "nitrogen": 0}, "what": "one cell of amorphous Ti₀.₆Y₀.₄O₁.₈", "formula": "Ti21Y14O63", "method": "Quenched from the melt with the learned potential PET-MAD, which also gave the vibrations, and relaxed with its cell in r²SCAN (our DFT code). The gap with vibrations is from one snapshot, so its difference from the gap at rest is noisy. A gap is at Γ. It passes over one filled level for every 20 anions, and up to as many empty ones that are spread over fewer than ten atoms. The optical permittivity is from r²SCAN in VASP.", "check_against_measurements": {"summary": "Barriers for holes were compared with 18 photoemission values from three groups, mostly of simple oxides on GaN. A change of insulator within one group's values was 0.63 eV off, against 1.03 eV for predicting no change, but among the metal oxides alone it was hardly better than predicting no change. Barriers for electrons failed the same check (1.6 eV off, no better than no change), and oxynitrides, the interface's own dipole and the other properties are unchecked.", "properties": {"barrier for holes": {"bar": "missed, with an error in a change of 0.63 eV, where 0.5 was allowed and predicting no change gives 1.03", "least_change_taken_as_resolved": "0.65 eV"}}, "failed": {"barrier for electrons": "an error in a change of 1.63 eV, against a bar of 0.50 and 1.60 for predicting no change"}}, "known_limit": "Against 12 measured cases on GaN and SiC, ten of this method's conduction edges were within about 0.8 eV, as often high as low. MgO's was about 3 eV too low, and that of an oxide of Al and Ti 1.5 eV too high. So a change in the barrier for electrons between insulators was no better than predicting none.", "caveats": ["By our own rule, a cell is partly crystallised if its cations' strongest Bragg peak is over half a perfect crystal's. Glassy ones have 0.15 to 0.4 of it, and some lie between.", "The hybrid's gaps of these glasses can miss those of real films by about 2 eV either way. Silica's is 9.9 eV against a measured 8.9 (Afanas'ev and Stesmans, 2000), and MgO's barriers on GaN are 2.3 eV for holes and 0.1 for electrons, against a measured 1.2 and 2.8 (Supardan and colleagues, 2019)."], "quench_ps": 14.7, "partly_crystallised": false, "density_g_cm3": 4.299, "optical_permittivity_zz": 4.495, "gap_ev": {"r2scan": 3.464, "hse06": 4.671, "dielectric_dependent_pbe0": 5.173, "dielectric_dependent_pbe0_with_vibrations": 4.944}, "cations": {"Ti": {"anions_around": 5.381, "median_bond_angstrom": 1.943}, "Y": {"anions_around": 7.286, "median_bond_angstrom": 2.335}}, "largest_force_left_ev_angstrom": 0.096, "structure_from_learned_potential": {"lattice_angstrom": [[10.789, 0.0, 0.0], [0.0, 10.789, 0.0], [0.0, 0.0, 10.789]], "sites_fractional": [["O", 0.9251, 0.8191, 0.6427], ["O", 0.0122, 0.3645, 0.4292], ["O", 0.434, 0.8039, 0.1396], ["O", 0.7874, 0.28, 0.3913], ["Ti", 0.0021, 0.5538, 0.3999], ["Y", 0.4936, 0.871, 0.8753], ["O", 0.4618, 0.9051, 0.3992], ["Ti", 0.187, 0.3383, 0.4613], ["Ti", 0.9917, 0.2765, 0.7319], ["O", 0.8394, 0.7, 0.1052], ["O", 0.6025, 0.3844, 0.6998], ["Ti", 0.4693, 0.8198, 0.5661], ["O", 0.8996, 0.6525, 0.8589], ["O", 0.3106, 0.8686, 0.591], ["O", 0.4785, 0.2709, 0.1293], ["Ti", 0.0797, 0.9374, 0.8979], ["O", 0.2835, 0.0675, 0.2263], ["O", 0.6101, 0.7316, 0.2815], ["Ti", 0.9394, 0.5937, 0.0127], ["Y", 0.7255, 0.4131, 0.5448], ["O", 0.2159, 0.6044, 0.7399], ["O", 0.3824, 0.6879, 0.9158], ["Y", 0.5839, 0.1027, 0.067], ["O", 0.4072, 0.9992, 0.0125], ["Y", 0.4877, 0.2362, 0.3487], ["Ti", 0.2338, 0.439, 0.725], ["Y", 0.8921, 0.0839, 0.063], ["O", 0.1195, 0.6005, 0.0134], ["Ti", 0.8722, 0.6602, 0.689], ["O", 0.3591, 0.1789, 0.5042], ["O", 0.3158, 0.3603, 0.3317], ["O", 0.0408, 0.9759, 0.233], ["O", 0.8188, 0.5486, 0.3953], ["Ti", 0.4083, 0.7639, 0.3085], ["Ti", 0.7574, 0.8397, 0.9991], ["Y", 0.1329, 0.7508, 0.5959], ["Y", 0.5165, 0.6025, 0.0912], ["O", 0.0642, 0.0292, 0.7542], ["Ti", 0.9282, 0.1963, 0.4129], ["O", 0.7214, 0.5989, 0.6584], ["O", 0.9921, 0.5219, 0.224], ["Y", 0.6761, 0.9304, 0.3426], ["Y", 0.5362, 0.5613, 0.7751], ["Ti", 0.3962, 0.5037, 0.4219], ["Ti", 0.757, 0.6523, 0.2655], ["O", 0.3252, 0.4342, 0.566], ["O", 0.8051, 0.0356, 0.7098], ["O", 0.3523, 0.4714, 0.0482], ["O", 0.9245, 0.9056, 0.9494], ["O", 0.1318, 0.1741, 0.3838], ["O", 0.8387, 0.802, 0.3309], ["O", 0.4291, 0.6734, 0.4778], ["O", 0.0495, 0.7219, 0.3996], ["O", 0.6177, 0.1757, 0.5587], ["O", 0.1337, 0.8051, 0.8014], ["Y", 0.8301, 0.3734, 0.2001], ["Ti", 0.6501, 0.0333, 0.6399], ["O", 0.1116, 0.3771, 0.8405], ["O", 0.2961, 0.2281, 0.9222], ["Y", 0.7299, 0.3352, 0.8836], ["O", 0.8723, 0.0201, 0.4317], ["O", 0.5777, 0.4635, 0.9489], ["O", 0.2606, 0.836, 0.2912], ["O", 0.5426, 0.4258, 0.4269], ["O", 0.6295, 0.7304, 0.9613], ["O", 0.9879, 0.5828, 0.5933], ["O", 0.5914, 0.0919, 0.2682], ["O", 0.5505, 0.2251, 0.8899], ["O", 0.5106, 0.7514, 0.7112], ["O", 0.7486, 0.9451, 0.1336], ["O", 0.9573, 0.2111, 0.8871], ["O", 0.8707, 0.4455, 0.0068], ["O", 0.6699, 0.9623, 0.9178], ["O", 0.1987, 0.8467, 0.0106], ["O", 0.1059, 0.0792, 0.0215], ["O", 0.7528, 0.2273, 0.0611], ["Ti", 0.9474, 0.9982, 0.6295], ["Ti", 0.9825, 0.8846, 0.3643], ["O", 0.8585, 0.3682, 0.7123], ["O", 0.3791, 0.4097, 0.7978], ["O", 0.9588, 0.1754, 0.5869], ["O", 0.0836, 0.9386, 0.504], ["Ti", 0.1399, 0.2476, 0.9606], ["O", 0.1769, 0.5182, 0.4082], ["Ti", 0.1262, 0.1355, 0.2157], ["Ti", 0.2178, 0.6896, 0.9028], ["Y", 0.2717, 0.0086, 0.4401], ["Ti", 0.4356, 0.3367, 0.9821], ["O", 0.1449, 0.2955, 0.1243], ["O", 0.6407, 0.8951, 0.5461], ["O", 0.1467, 0.3113, 0.6306], ["O", 0.5024, 0.0203, 0.72], ["Ti", 0.3065, 0.9208, 0.121], ["O", 0.9479, 0.1944, 0.2292], ["O", 0.685, 0.5172, 0.1875], ["Y", 0.2065, 0.4894, 0.187], ["Y", 0.46, 0.2344, 0.6897], ["O", 0.3806, 0.5908, 0.263]]}, "structure_after_r2scan": {"lattice_angstrom": [[11.029, -0.046, -0.226], [-0.046, 10.809, 0.042], [-0.226, 0.042, 10.561]], "sites_fractional": [["O", 0.9386, 0.8141, 0.619], ["O", 0.0023, 0.3643, 0.4105], ["O", 0.432, 0.7944, 0.151], ["O", 0.7812, 0.2764, 0.3916], ["Ti", 0.0035, 0.5573, 0.3903], ["Y", 0.4907, 0.8674, 0.8959], ["O", 0.4787, 0.8904, 0.4203], ["Ti", 0.1718, 0.3415, 0.4483], ["Ti", 0.979, 0.2928, 0.7244], ["O", 0.8419, 0.7067, 0.1038], ["O", 0.5838, 0.4153, 0.6816], ["Ti", 0.4848, 0.8795, 0.6043], ["O", 0.8944, 0.6556, 0.8528], ["O", 0.3157, 0.8665, 0.5981], ["O", 0.4805, 0.2783, 0.1236], ["Ti", 0.0826, 0.9269, 0.9031], ["O", 0.2836, 0.0725, 0.2326], ["O", 0.6075, 0.7251, 0.2973], ["Ti", 0.936, 0.5962, 0.0104], ["Y", 0.7166, 0.4282, 0.5339], ["O", 0.2444, 0.5992, 0.7347], ["O", 0.3873, 0.6897, 0.9145], ["Y", 0.5902, 0.1144, 0.0662], ["O", 0.4201, 0.9997, 0.0325], ["Y", 0.4606, 0.2238, 0.324], ["Ti", 0.2226, 0.4296, 0.7162], ["Y", 0.8888, 0.095, 0.0408], ["O", 0.1154, 0.6022, 0.0055], ["Ti", 0.8861, 0.6597, 0.6741], ["O", 0.3935, 0.1497, 0.5049], ["O", 0.2965, 0.3501, 0.3233], ["O", 0.0491, 0.9708, 0.2398], ["O", 0.8243, 0.5414, 0.3778], ["Ti", 0.4199, 0.7492, 0.3308], ["Ti", 0.7649, 0.8428, 0.0101], ["Y", 0.1451, 0.7485, 0.5918], ["Y", 0.5072, 0.5997, 0.0875], ["O", 0.0836, 0.0161, 0.7585], ["Ti", 0.9198, 0.1965, 0.4095], ["O", 0.7434, 0.6155, 0.6148], ["O", 0.9912, 0.5262, 0.207], ["Y", 0.6774, 0.9331, 0.3635], ["Y", 0.4741, 0.5673, 0.7464], ["Ti", 0.393, 0.4911, 0.4173], ["Ti", 0.7511, 0.6561, 0.2626], ["O", 0.3133, 0.4166, 0.5574], ["O", 0.8428, 0.0022, 0.7326], ["O", 0.3375, 0.472, 0.0339], ["O", 0.9295, 0.9042, 0.9559], ["O", 0.1313, 0.1725, 0.3891], ["O", 0.8329, 0.8033, 0.333], ["O", 0.4206, 0.6448, 0.488], ["O", 0.0516, 0.7235, 0.3903], ["O", 0.6718, 0.1907, 0.6864], ["O", 0.1226, 0.7838, 0.8035], ["Y", 0.8305, 0.3804, 0.1953], ["Ti", 0.68, 0.03, 0.7205], ["O", 0.1097, 0.3794, 0.8378], ["O", 0.289, 0.2199, 0.9335], ["Y", 0.7049, 0.3567, 0.8654], ["O", 0.8796, 0.0185, 0.4328], ["O", 0.5512, 0.4763, 0.9277], ["O", 0.2777, 0.8353, 0.3048], ["O", 0.5318, 0.402, 0.4166], ["O", 0.6273, 0.7507, 0.994], ["O", 0.0056, 0.5779, 0.5855], ["O", 0.5883, 0.0873, 0.2716], ["O", 0.538, 0.2331, 0.8891], ["O", 0.5275, 0.7615, 0.7169], ["O", 0.7522, 0.9576, 0.1309], ["O", 0.9601, 0.2101, 0.874], ["O", 0.8603, 0.4524, 0.9962], ["O", 0.6747, 0.9752, 0.9007], ["O", 0.215, 0.8469, 0.0079], ["O", 0.0992, 0.0756, 0.0242], ["O", 0.7516, 0.2377, 0.0471], ["Ti", 0.9619, 0.9958, 0.6267], ["Ti", 0.98, 0.8825, 0.3663], ["O", 0.8489, 0.387, 0.7062], ["O", 0.3643, 0.3826, 0.786], ["O", 0.9505, 0.175, 0.5922], ["O", 0.0916, 0.9365, 0.5044], ["Ti", 0.1354, 0.2409, 0.9561], ["O", 0.1698, 0.5167, 0.3938], ["Ti", 0.121, 0.1297, 0.2162], ["Ti", 0.2204, 0.6838, 0.9031], ["Y", 0.2712, 0.0015, 0.4421], ["Ti", 0.4222, 0.3383, 0.972], ["O", 0.1312, 0.2922, 0.1204], ["O", 0.6532, 0.9424, 0.5727], ["O", 0.1272, 0.3158, 0.6199], ["O", 0.494, 0.0072, 0.7277], ["Ti", 0.3174, 0.9167, 0.1348], ["O", 0.9427, 0.188, 0.2255], ["O", 0.684, 0.5233, 0.1736], ["Y", 0.1995, 0.4858, 0.1759], ["Y", 0.4717, 0.2333, 0.6822], ["O", 0.3791, 0.5809, 0.2596]]}, "run_times": ["r²SCAN and HSE06 on the channel's crystal in our DFT code (4 atoms): 11 s on 16 vCPUs (Intel Xeon).", "melt, quench and vibrations of the glass with PET-MAD, 6 runs (98 atoms): 1,936 to 2,183 s each on 4 vCPUs (AMD EPYC).", "r²SCAN relaxation of the glass in our DFT code, 6 runs (98 atoms): 217 to 572 s each on 16 vCPUs (AMD EPYC, Intel Xeon).", "levels of the glass in our DFT code, once with HSE06 and twice with dielectric-dependent PBE0, 6 runs (98 atoms): 278 to 451 s each on 16 vCPUs (AMD EPYC).", "melt and quench of the insulator on the channel with PET-MAD, 10 runs (289 atoms): 900 to 3,690 s each on 16 vCPUs (AMD EPYC, Intel Xeon).", "r²SCAN relaxation of the stack in our DFT code, 10 runs (379 atoms): 328 to 873 s each on 16 vCPUs (AMD EPYC, Intel Xeon)."]}